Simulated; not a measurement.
{"formula": "Sc12Cu5Sn", "space_group": "Immm", "property": "Mössbauer parameters", "of": {"nucleus": "119Sn"}, "method": {"name": "r²SCAN", "program": "dft", "known_error": "In our tests its isomer shifts missed 27 measured ones by 0.12 mm/s on average, and its splittings were typically a quarter off, and too large for tin(II)."}, "notes": ["The parameters are for atoms at rest. Velocities are for the γ ray of 23.87 keV. The splitting has the sign of eQVzz, for the excited level's tabulated quadrupole moment Q of −132 mb (Stone, IAEA, INDC(NDS)-0833, 2021).", "The hyperfine field rests on the calculated magnetic order, leaves out its orbital and dipolar parts, and isn't given as a value. At Sb in Pd₂MnSb it was 15% too large (Phys. Rev. C 13, OSTI 7362589).", "The isomer shift is against CaSnO₃ or SnO₂, from the density at the nucleus by a straight line that is fitted to the measured shifts of 27 sites. How well it ranks similar crystals hasn't been tested.", "Spin–orbit coupling is left out, which can move the gradients at and beside Sn. In our tests it moved some heavy elements' by next to nothing, and Bi's in Bi₂Se₃ by over half.", "The gradients are those of the magnetic state, whose order, uneven filling of the orbitals or slight distortion can give a site a gradient or an asymmetry that the structure's symmetry forbids."], "caution": "The crystal's structure or ground state is in some doubt; see the notes after the results.", "values": {"sites": {"Sn": {"isomer_shift_mm_per_s": 1.63, "quadrupole_splitting_mm_per_s": -0.53, "Vzz_1e21_V_per_m2": 5.94, "asymmetry": 0.66, "Vzz_axis": "along a", "contact_hyperfine_field_T": null}}}, "structure": {"cell": {"a": 8.874, "b": 8.925, "c": 9.344}, "sites": [["Sc", "8l", 0, 0.2933, 0.3182], ["Sc", "8m", 0.1998, 0, 0.2237], ["Sc", "8n", 0.1807, 0.2821, 0], ["Cu", "2a", 0, 0, 0], ["Cu", "4e", 0.3626, 0, 0], ["Cu", "4j", 0.5, 0, 0.3717], ["Sn", "2c", 0.5, 0.5, 0]], "relaxed_in": "r²SCAN", "starting_structure": "a calculated one from the Alexandria database"}, "ground_state": {"method": "r²SCAN", "program": "dft", "energy_above_hull_meV_per_atom": 27, "magnetic_order": "ferromagnetic", "kind_of_order_is_decided_in_this_method": false}, "notes_on_the_results": {"notes": ["At Sn the calculation gives a contact hyperfine field of −0.1 T, counted as positive along the crystal's net spin moment.", "By Löwdin's projections, Sn's valence shell holds 1.45 s and 3.73 p electrons, of which the p orbital along the axis of Vzz holds 1.23 electrons, and the two across it 1.25 each on average. These counts move charge from anions to cations, so they compare only between sites with like neighbours, and to about 0.03 electron. In our tests an imbalance of under 0.2 electron followed the gradient poorly. In a few test crystals an s electron was worth about +3.6 mm/s of shift, and a p electron −0.4.", "The remaining notes are on the crystal's structure and ground state.", "The magnetic order is undecided, since the lowest states are too close to rank with confidence. DFT often gives a metal weak moments that the real one lacks, so this one's may not be real."]}, "run_times": {"this_property": ["r²SCAN single point with electric field gradients, 2 runs (18 atoms, spin-polarised): 59 s (256 k-points) and 98 s (500 k-points) on 16 vCPUs (AMD EPYC).", "r²SCAN single point (18 atoms, 256 k-points, spin-polarised): 85 s on 16 vCPUs (AMD EPYC).", "Together these used 65 vCPU-minutes."]}}